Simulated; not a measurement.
{"material": "amorphous Nb₂O₅", "defect": "interstitial Ni", "method": "These results are calculated by density functional theory, in the hybrid HSE06 unless a key names another functional. The film is modelled by 6 periodic cells, with no surface, which were chosen from 8 for a low energy and a wide gap. First the learned potential PET-MAD-S 1.6 quenched them from the melt at about 60 K/ps, with springs to keep hot anions from pairing. r²SCAN then aged each by keeping whichever of over 100 local disturbances lowered it, and r²SCAN+rVV10 relaxed it to zero stress. Plain r²SCAN then relaxed its atoms once more. Each site is a random hollow of a cell. The film only relaxes about the defect, and isn't melted or annealed with it, so an impurity that was there during growth may be bonded otherwise. The search can move the defect by a bond or more, and to another place at each charge. Our plane-wave PAW DFT code relaxed each charge at fixed volume and spin, first in r²SCAN (500 eV) from distorted starts and from the neighbouring charges' structures, and then in HSE06 (450 eV) from the best of those, at Γ. Spin–orbit coupling and zero-point motion are left out. Charged cells have Kumagai and Oba's correction, and vertical levels that of Gake et al., both in our own code, with the film's dielectric constants from perturbation theory in r²SCAN, at Γ in one to three of its cells.", "known_error": "In our tests, mostly on vacancies, H and main-group guests in oxides and nitrides, a site's thermodynamic level in HSE06 moved by 0.05 eV in VASP at the same structures (root mean square), by 0.2 in a cell four times as large, and by 0.2 with 60% more starts, which moved a mean of six sites by 0.1. Most hardly moved, and a few by 1 eV or more. Those starts moved HSE06's vertical levels by 0.4 eV, and formation energies in both HSE06 and r²SCAN by 0.2, apart from two sites in Si₃N₄. Where we compared them, HSE06's gaps of such cells lay from about 1.5 eV under measured ones (SiO₂ and AlN) to about 1 over (Nb₂O₅), so whether a level near an edge is in a real film's gap isn't settled.", "check_against_measurements": "In HSE06, eleven vertical levels in amorphous oxides were 0.9 eV from measured absorption, photoemission and detrapping energies (root mean square), which misses our bar of 0.6, though an absorption also has the attraction that these leave out. The error in a change was 1.2 eV, against 2.1 for predicting none. HSE06's thermodynamic levels in two silicate glasses failed against redox potentials in melts: under 80% of pairs were in order, and changes were worse than predicting none. A melt compensates each charge and these cells don't, and the errors follow the defect's charge, by about 1 eV for each unit.", "warnings": ["Some of these results are doubtful; see the notes after them."], "definitions": "A level is the Fermi level at which two relaxed charges are equal in energy, whatever barrier lies between them. A vertical level keeps the atoms of its first charge, and has no attraction between electron and hole. Each method's edges are its own highest filled and lowest empty levels of the same cell with nothing added. They can be tail states, and they and the film's own traps can lie on the miscoordinated atoms that a fast quench leaves. U is the level at which a charge gains an electron less that at which it loses one. It is given only at sites where every carrier is on or beside the defect, and the spin on the Ni changes in both steps with no bond between anions made or broken, so its mean needn't be the difference of the mean levels. A carrier counts as spread if under about half of it lies in a sphere of 15 atoms' volume. So small a cell can't hold a shallow, hydrogen-like state. A state with no unpaired electron is spin-restricted. Each method has its own state of each charge, which is the lowest that it found, except that one with a spread carrier has to be 0.7 eV lower to count, and one with a carrier trapped elsewhere 0.5 eV. Charges that weren't tried can be lower, as the film itself can trap further carriers. A bond is any contact within 0.45 Å of the covalent radii's sum that no third atom bridges at over 80°. Formation energies have the Fermi level at the method's own valence edge, and exchange atoms with fcc Ni. They leave out what the glass itself gained, where undoing the defect shows a gain. If the Ni held all the change, its formal valence would be the charge. An atom's spin or share is that in its Voronoi cell.", "charges_tried": ["+4", "+3", "+2", "+1", "0"], "site": "6 of 6", "place_angstrom": [3.31, 4.41, 6.43], "the_host_cells_atoms_by_number_of_bonds_in_r2scan": {"Nb": {"5": 9, "6": 20, "7": 1}, "O": {"2": 53, "3": 22}}, "structure_before_relaxing_made_from_the_r2scan_host": {"lattice_angstrom": [[11.808, 0.078, 0.172], [0.081, 12.061, 0.189], [0.17, 0.193, 11.564]], "positions_angstrom": {"Nb1": [1.4, 2.1, 8.36], "Nb2": [10.5, 6.53, 1.92], "Nb3": [9.65, 1.28, 10.69], "Nb4": [4.35, 5.59, 1.29], "Nb5": [10.53, -0.18, 7.41], "Nb6": [2.66, 8.62, 11.53], "Nb7": [7.25, 11.59, 5.54], "Nb8": [3.78, 3.42, 11.04], "Nb9": [8.13, 6.07, 8.19], "Nb10": [0.38, 10.86, 0.09], "Nb11": [7.42, 11.78, 2.17], "Nb12": [10.66, 3.67, 7.76], "Nb13": [3.9, 12.07, 6.89], "Nb14": [3.47, 6.8, 9.14], "Nb15": [1.7, 10.19, 8.16], "Nb16": [0.68, 6.82, 7.58], "Nb17": [5.21, 10.24, 10.02], "Nb18": [7.76, 9.81, 8.14], "Nb19": [9.31, 5.23, 4.68], "Nb20": [3.85, 11.84, 0.8], "Nb21": [2.68, 10.87, 4.25], "Nb22": [6.18, 6.66, 3.49], "Nb23": [5.4, 8.5, 6.5], "Nb24": [10.26, 8.27, 10.38], "Nb25": [0.39, 8.08, 4.06], "Nb26": [10.78, 11.49, 3.69], "Nb27": [6.91, 3.83, 10.69], "Nb28": [8.99, 3.09, 1.9], "Nb29": [7.23, 8.33, 1.03], "Nb30": [9.76, 2.01, 5.07], "O31": [9.65, 0.31, 9.01], "O32": [8.76, 11.16, 7.08], "O33": [6.53, 8.37, 2.99], "O34": [4.56, 5.55, 3.13], "O35": [7.86, 4.0, 0.78], "O36": [9.3, 9.25, 8.92], "O37": [8.95, 4.15, 8.1], "O38": [3.13, 1.52, 7.48], "O39": [3.54, 11.09, 2.6], "O40": [8.52, 8.05, 11.17], "O41": [2.12, 8.45, 7.82], "O42": [8.92, 11.32, 3.78], "O43": [4.06, 8.52, 9.94], "O44": [11.63, 10.32, 7.73], "O45": [5.38, 2.93, 10.02], "O46": [1.07, 11.57, 3.88], "O47": [8.59, 12.14, 0.4], "O48": [10.52, 1.47, 3.41], "O49": [10.65, 0.1, 5.48], "O50": [1.2, 9.24, 1.0], "O51": [8.76, 3.35, 3.97], "O52": [7.39, 7.77, 7.79], "O53": [10.42, 3.85, 5.63], "O54": [1.55, 10.18, 10.07], "O55": [5.68, 9.51, 8.2], "O56": [1.85, -0.2, 0.31], "O57": [0.6, 7.28, 5.76], "O58": [7.88, 1.55, 2.22], "O59": [11.63, 7.89, 9.05], "O60": [11.06, 9.59, 4.28], "O61": [0.93, 3.16, 7.03], "O62": [9.0, 7.5, 2.02], "O63": [0.61, 0.41, 8.04], "O64": [2.15, 5.81, 8.1], "O65": [5.83, 7.07, 5.28], "O66": [11.31, 5.48, 7.65], "O67": [4.27, 9.58, 5.63], "O68": [11.33, 2.8, 9.3], "O69": [7.06, 9.7, 6.09], "O70": [6.43, 11.58, 3.91], "O71": [2.22, 11.02, 6.42], "O72": [6.16, 9.24, 11.4], "O73": [7.09, 10.8, 9.58], "O74": [10.04, 2.34, 0.6], "O75": [3.72, 12.33, 5.03], "O76": [10.76, 6.7, 0.09], "O77": [7.69, 5.64, 3.65], "O78": [3.58, 10.91, 8.48], "O79": [8.21, 2.59, 10.23], "O80": [10.92, 9.77, 11.18], "O81": [10.13, 4.73, 2.36], "O82": [9.44, 6.61, 9.2], "O83": [2.89, 4.44, 0.81], "O84": [3.63, 1.73, 0.57], "O85": [8.56, 5.84, 6.23], "O86": [6.29, 6.77, 12.87], "O87": [10.43, 6.61, 4.22], "O88": [5.85, 12.08, 6.72], "O89": [8.09, 1.23, 5.4], "O90": [7.86, 10.03, 1.57], "O91": [5.8, 11.97, 1.4], "O92": [12.19, 7.25, 2.57], "O93": [4.55, 7.18, 7.61], "O94": [3.89, 10.16, 11.7], "O95": [3.44, 7.24, 1.1], "O96": [5.35, 4.08, 0.52], "O97": [11.53, 12.59, 11.05], "O98": [1.99, 9.0, 4.07], "O99": [11.13, 11.21, 1.91], "O100": [4.16, 5.46, 10.14], "O101": [2.41, 2.93, 9.84], "O102": [6.97, 5.29, 9.54], "O103": [1.99, 7.28, 10.41], "O104": [4.86, 12.02, 10.57], "O105": [10.28, 1.85, 7.01], "Ni106": [3.31, 4.41, 6.43]}}, "gap_in_hse06_ev": 4.32, "gap_in_r2scan_ev": 3.23, "levels": [{"charges": "+4/+3", "above_valence_edge_in_hse06_ev": 1.87, "below_conduction_edge_in_hse06_ev": 2.45, "above_valence_edge_in_r2scan_ev": 0.68, "notes_on_hse06": ["Here a carrier lies mainly on the film's atoms beyond the defect's first neighbours at charge +4, in a trap that the film has anyway or that the defect made."]}, {"charges": "+3/+2", "above_valence_edge_in_hse06_ev": 0.9, "below_conduction_edge_in_hse06_ev": 3.42, "above_valence_edge_in_r2scan_ev": 0.36, "notes_on_hse06": ["Here the spin changes on the atoms beside the Ni, and hardly on the Ni itself."]}, {"charges": "+2/+1", "above_valence_edge_in_hse06_ev": 3.27, "below_conduction_edge_in_hse06_ev": 1.04, "above_valence_edge_in_r2scan_ev": 2.55}, {"charges": "+1/0", "above_valence_edge_in_hse06_ev": 4.01, "below_conduction_edge_in_hse06_ev": 0.31, "above_valence_edge_in_r2scan_ev": 3.42, "notes_on_hse06": ["Here a carrier lies mainly on the film's atoms beyond the defect's first neighbours at charge 0, in a trap that the film has anyway or that the defect made."]}, {"charges": "+4/+2", "above_valence_edge_in_hse06_ev": 1.38, "below_conduction_edge_in_hse06_ev": 2.93, "above_valence_edge_in_r2scan_ev": 0.52, "notes_on_hse06": ["Here a carrier lies mainly on the film's atoms beyond the defect's first neighbours at charge +4, in a trap that the film has anyway or that the defect made."]}], "vertical_levels": [{"from_charge": "+3", "to_charge": "+2", "above_valence_edge_in_hse06_ev": 2.92, "below_conduction_edge_in_hse06_ev": 1.4}, {"from_charge": "+1", "to_charge": "+2", "above_valence_edge_in_hse06_ev": 2.27, "below_conduction_edge_in_hse06_ev": 2.05}], "states_in_hse06": [{"charge": "+4", "unpaired_electrons": 2, "carriers": "some trapped elsewhere in the film", "lowest_of_the_charges_tried_at_fermi_levels": "below 1.38 eV", "formation_energy_in_r2scan_ev": -4.81, "correction_included_in_hse06_ev": 1.04, "bonds_of_the_added_Ni": "O at 1.91, O at 1.94, O at 2.07, O at 2.15 Å", "new_bonds_between_anions": ["O72–O94 at 1.43 Å"], "atoms_with_most_spin": [{"atom": "Ni106", "spin": 1.8}], "trapped_pairs": [{"what": "two holes, in a new bond", "mainly_on": [{"atom": "O72", "from_the_added_atom_angstrom": 7.5, "bonds": "O at 1.43, Nb at 2.00, Nb at 2.49 Å"}, {"atom": "O94", "from_the_added_atom_angstrom": 7.1, "bonds": "O at 1.43, Nb at 2.20, Nb at 2.23, Nb at 2.36 Å"}]}], "other_minima": [{"uncorrected_energy_over_this_in_hse06_ev": 0.86, "unpaired_electrons": 2}, {"uncorrected_energy_over_this_in_hse06_ev": 1.51, "unpaired_electrons": 2, "carriers": "on or beside the defect"}, {"uncorrected_energy_over_this_in_hse06_ev": 1.77, "unpaired_electrons": 4, "carriers": "on or beside the defect"}, {"uncorrected_energy_over_this_in_hse06_ev": 2.88, "unpaired_electrons": 4}], "unpaired_electrons_tried_in_either_method": [0, 2, 4], "starts": {"HSE06": 6, "r²SCAN": 27}, "largest_force_ev_per_angstrom": 0.034, "relaxed_positions_of_atoms_that_moved_over_0.15_angstrom": {"Nb1": [0.9, 1.83, 9.4], "Nb5": [10.24, -0.29, 7.38], "Nb6": [2.64, 8.52, 11.34], "Nb7": [7.09, 11.72, 5.66], "Nb11": [7.46, 11.95, 2.14], "Nb13": [3.76, 12.42, 6.88], "Nb14": [3.47, 6.77, 8.96], "Nb17": [5.07, 10.3, 9.83], "Nb18": [7.61, 9.66, 8.09], "Nb20": [3.91, 12.0, 0.85], "Nb23": [5.32, 8.54, 6.34], "Nb24": [10.2, 8.44, 10.3], "Nb29": [7.37, 8.33, 1.26], "O32": [8.52, 11.18, 7.13], "O33": [6.76, 8.28, 3.22], "O38": [3.41, 2.04, 7.19], "O40": [8.43, 8.38, 11.19], "O42": [9.11, 11.38, 3.32], "O44": [11.71, 10.61, 7.89], "O45": [5.4, 2.84, 10.17], "O48": [10.78, 1.41, 3.54], "O49": [10.45, -0.1, 5.44], "O51": [9.09, 3.35, 3.87], "O53": [10.39, 3.74, 5.8], "O54": [1.78, 10.03, 10.06], "O55": [5.55, 9.49, 8.06], "O56": [2.03, -0.3, 0.06], "O57": [0.42, 7.32, 5.8], "O61": [0.84, 3.02, 7.84], "O63": [1.34, 0.42, 8.48], "O64": [2.15, 5.7, 7.92], "O67": [4.19, 9.52, 5.4], "O68": [10.84, 2.66, 9.53], "O70": [6.57, 11.66, 3.95], "O72": [5.61, 9.51, 11.59], "O73": [6.96, 10.54, 9.63], "O76": [10.72, 7.01, 0.09], "O77": [7.72, 5.49, 3.72], "O78": [3.65, 11.05, 8.44], "O80": [11.0, 9.96, 10.99], "O81": [10.21, 4.79, 1.97], "O82": [9.34, 6.69, 9.34], "O86": [6.25, 6.91, 12.99], "O87": [10.41, 6.45, 4.13], "O88": [5.72, 12.23, 6.77], "O90": [7.57, 10.08, 1.56], "O91": [5.8, 12.19, 1.42], "O94": [4.27, 9.9, 11.88], "O96": [5.31, 4.31, 0.37], "O97": [11.73, 12.8, 11.01], "O99": [11.43, 11.27, 1.84], "O100": [4.05, 5.28, 9.79], "O102": [6.92, 5.2, 9.43], "O103": [1.99, 7.15, 10.33], "O105": [10.44, 1.67, 7.02], "Ni106": [2.63, 3.68, 7.88]}}, {"charge": "+3", "unpaired_electrons": 1, "carriers": "on or beside the defect", "formation_energy_in_r2scan_ev": -4.13, "correction_included_in_hse06_ev": 0.71, "bonds_of_the_added_Ni": "O at 1.88, O at 1.95, O at 2.05, O at 2.11 Å", "atoms_with_most_spin": [{"atom": "Ni106", "spin": 1.75}, {"atom": "O61", "spin": -0.81, "from_the_added_atom_angstrom": 1.9, "bonds": "Ni at 1.88, Nb at 2.12 Å"}], "other_minima": [{"uncorrected_energy_over_this_in_hse06_ev": 0.04, "unpaired_electrons": 3}], "unpaired_electrons_tried_in_either_method": [1, 3], "starts": {"HSE06": 2, "r²SCAN": 20}, "largest_force_ev_per_angstrom": 0.043, "relaxed_positions_of_atoms_that_moved_over_0.15_angstrom": {"Nb1": [1.12, 1.48, 9.92], "Nb5": [10.3, -0.24, 7.38], "Nb7": [7.12, 11.7, 5.74], "Nb10": [0.34, 10.66, 0.07], "Nb12": [10.81, 3.53, 7.86], "Nb13": [3.78, 12.35, 6.91], "Nb15": [1.88, 10.22, 8.17], "Nb18": [7.71, 9.66, 8.17], "O37": [9.16, 4.13, 8.23], "O38": [3.43, 1.97, 7.23], "O39": [3.33, 11.21, 2.48], "O40": [8.56, 8.21, 11.16], "O42": [9.09, 11.39, 3.34], "O44": [11.75, 10.68, 7.95], "O46": [1.1, 11.63, 4.02], "O48": [10.68, 1.47, 3.5], "O49": [10.46, -0.04, 5.44], "O51": [8.94, 3.33, 3.9], "O53": [10.34, 3.76, 5.78], "O54": [1.6, 10.03, 10.06], "O56": [1.76, 0.06, -0.31], "O61": [0.99, 3.4, 6.97], "O63": [1.38, 0.55, 8.5], "O64": [2.23, 5.69, 8.0], "O66": [11.47, 5.35, 7.76], "O68": [11.35, 2.68, 9.49], "O70": [6.58, 11.62, 4.01], "O71": [2.21, 11.17, 6.48], "O73": [7.13, 10.65, 9.62], "O76": [10.82, 6.9, 0.11], "O81": [10.16, 4.71, 2.06], "O87": [10.39, 6.42, 4.17], "O88": [5.75, 12.2, 6.82], "O90": [7.72, 10.07, 1.55], "O91": [5.68, 12.03, 1.5], "O99": [11.46, 11.29, 1.9], "O100": [4.11, 5.34, 9.93], "O104": [5.02, 12.0, 10.6], "O105": [10.58, 1.71, 7.0], "Ni106": [2.62, 3.62, 7.87]}}, {"charge": "+2", "unpaired_electrons": 2, "carriers": "on or beside the defect", "lowest_of_the_charges_tried_at_fermi_levels": "above 1.38 eV and below 3.27 eV", "formation_energy_in_r2scan_ev": -3.76, "correction_included_in_hse06_ev": 0.49, "bonds_of_the_added_Ni": "O at 1.90, O at 1.98, O at 2.03, O at 2.11 Å", "atoms_with_most_spin": [{"atom": "Ni106", "spin": 1.78}], "other_minima": [{"uncorrected_energy_over_this_in_hse06_ev": 0.25, "unpaired_electrons": 2}], "unpaired_electrons_tried_in_either_method": [0, 2], "starts": {"HSE06": 4, "r²SCAN": 22}, "largest_force_ev_per_angstrom": 0.025, "relaxed_positions_of_atoms_that_moved_over_0.15_angstrom": {"Nb1": [0.71, 1.6, 9.56], "Nb3": [9.32, 1.28, 10.51], "Nb4": [4.36, 5.7, 1.12], "Nb7": [7.24, 11.73, 5.78], "Nb8": [3.62, 3.22, 11.39], "Nb10": [0.37, 10.88, -0.13], "Nb11": [7.82, 11.9, 2.31], "Nb12": [10.77, 3.57, 7.83], "Nb13": [3.9, 12.34, 7.04], "Nb19": [9.17, 5.12, 4.74], "Nb20": [4.28, 11.78, 0.93], "Nb21": [3.02, 10.82, 4.37], "Nb26": [11.33, 11.64, 3.64], "Nb27": [6.62, 3.83, 10.59], "Nb28": [8.81, 3.29, 1.7], "Nb30": [9.94, 1.97, 5.06], "O33": [6.42, 8.25, 2.91], "O34": [4.48, 5.63, 3.0], "O35": [7.63, 4.1, 0.56], "O36": [9.42, 9.23, 8.73], "O37": [9.13, 4.22, 8.26], "O38": [3.36, 1.91, 7.37], "O40": [8.61, 8.33, 11.15], "O42": [9.39, 11.57, 3.23], "O43": [4.02, 8.66, 9.89], "O45": [4.99, 3.07, 10.0], "O46": [1.34, 11.56, 4.06], "O48": [11.06, 1.53, 3.64], "O50": [1.17, 9.38, 0.87], "O51": [9.09, 3.32, 3.81], "O53": [10.34, 3.8, 5.8], "O54": [1.6, 10.04, 9.98], "O56": [1.55, 0.17, -0.82], "O58": [7.79, 1.71, 2.21], "O59": [11.65, 7.77, 8.97], "O60": [11.22, 9.71, 4.2], "O61": [0.84, 2.94, 8.02], "O63": [0.54, 0.31, 8.28], "O64": [2.34, 5.65, 8.18], "O66": [11.53, 5.34, 7.65], "O68": [10.74, 2.62, 9.58], "O70": [6.81, 11.57, 4.03], "O71": [2.32, 11.18, 6.51], "O73": [7.19, 10.67, 9.59], "O74": [9.73, 2.37, 0.5], "O75": [3.96, 12.27, 5.09], "O76": [10.84, 7.05, 0.13], "O77": [7.57, 5.44, 3.66], "O78": [3.63, 11.12, 8.55], "O79": [7.77, 2.44, 10.16], "O80": [10.93, 10.02, 10.93], "O81": [10.1, 4.79, 1.89], "O84": [3.44, 1.48, 0.84], "O87": [10.27, 6.38, 4.14], "O88": [5.86, 12.26, 6.89], "O91": [5.89, 11.98, 1.62], "O92": [12.12, 7.32, 2.69], "O96": [5.17, 3.91, 0.57], "O97": [11.27, 12.74, 11.09], "O99": [11.75, 11.51, 1.86], "O100": [4.44, 5.92, 10.43], "O101": [2.28, 2.9, 10.05], "O102": [6.87, 5.2, 9.36], "O104": [5.16, 12.02, 10.68], "O105": [10.5, 1.76, 7.0], "Ni106": [2.62, 3.56, 8.16]}}, {"charge": "+1", "unpaired_electrons": 1, "carriers": "on or beside the defect", "lowest_of_the_charges_tried_at_fermi_levels": "above 3.27 eV and below 4.01 eV", "formation_energy_in_r2scan_ev": -1.21, "correction_included_in_hse06_ev": 0.18, "bonds_of_the_added_Ni": "O at 1.95, O at 1.96, O at 2.06 Å", "atoms_with_most_spin": [{"atom": "Ni106", "spin": 0.96}], "other_minima": [{"uncorrected_energy_over_this_in_hse06_ev": 0.28, "unpaired_electrons": 1}], "unpaired_electrons_tried_in_either_method": [1, 3], "starts": {"HSE06": 3, "r²SCAN": 14}, "largest_force_ev_per_angstrom": 0.036, "relaxed_positions_of_atoms_that_moved_over_0.15_angstrom": {"Nb1": [0.91, 1.93, 9.42], "Nb4": [4.37, 5.72, 1.17], "Nb5": [10.29, -0.22, 7.37], "Nb7": [7.14, 11.73, 5.69], "Nb8": [3.78, 3.2, 11.51], "Nb13": [3.82, 12.44, 6.87], "Nb15": [1.92, 10.35, 8.2], "Nb20": [3.91, 11.66, 0.95], "Nb21": [2.74, 10.84, 4.39], "Nb24": [10.28, 8.44, 10.31], "Nb27": [6.76, 3.8, 10.68], "Nb28": [8.92, 3.21, 1.8], "O34": [4.53, 5.71, 3.03], "O35": [7.79, 4.06, 0.66], "O36": [9.35, 9.31, 8.78], "O38": [3.42, 2.07, 7.04], "O39": [3.58, 10.93, 2.69], "O40": [8.6, 8.28, 11.15], "O42": [9.1, 11.41, 3.43], "O43": [3.96, 8.62, 9.87], "O44": [11.75, 10.73, 7.94], "O45": [5.18, 2.92, 10.16], "O48": [10.78, 1.46, 3.53], "O49": [10.52, -0.03, 5.44], "O51": [8.99, 3.35, 3.88], "O61": [0.9, 3.12, 7.94], "O63": [1.46, 0.5, 8.56], "O64": [2.29, 5.76, 8.06], "O66": [11.44, 5.44, 7.72], "O68": [10.81, 2.74, 9.53], "O69": [6.92, 9.78, 6.15], "O70": [6.61, 11.66, 3.99], "O71": [2.22, 11.23, 6.45], "O76": [10.82, 6.98, 0.09], "O78": [3.71, 11.09, 8.43], "O79": [8.0, 2.46, 10.28], "O80": [10.95, 9.98, 11.01], "O81": [10.15, 4.78, 2.03], "O83": [2.92, 4.43, 0.96], "O84": [3.67, 1.57, 1.01], "O88": [5.8, 12.3, 6.78], "O97": [11.64, 12.8, 10.97], "O99": [11.33, 11.34, 1.86], "O100": [4.37, 5.84, 10.42], "O101": [2.25, 2.77, 10.46], "O102": [6.92, 5.17, 9.46], "O104": [4.92, 11.94, 10.71], "O105": [10.54, 1.75, 7.0], "Ni106": [2.69, 3.81, 7.51]}}, {"charge": "0", "unpaired_electrons": 2, "carriers": "some trapped elsewhere in the film", "lowest_of_the_charges_tried_at_fermi_levels": "above 4.01 eV", "formation_energy_in_r2scan_ev": 2.21, "bonds_of_the_added_Ni": "O at 1.95, O at 1.96, O at 2.05 Å", "atoms_with_most_spin": [{"atom": "Ni106", "spin": 0.95}, {"atom": "Nb20", "spin": 0.32, "from_the_added_atom_angstrom": 6.4, "bonds": "O at 1.93, O at 1.95, O at 1.97, O at 1.99, O at 2.04, O at 2.05 Å"}, {"atom": "Nb11", "spin": 0.16, "from_the_added_atom_angstrom": 8.3, "bonds": "O at 1.85, O at 1.91, O at 1.96, O at 2.02, O at 2.05, O at 2.09 Å"}, {"atom": "Nb10", "spin": 0.12, "from_the_added_atom_angstrom": 6.5, "bonds": "O at 1.82, O at 1.89, O at 2.00, O at 2.00, O at 2.10, O at 2.15 Å"}], "other_minima": [{"uncorrected_energy_over_this_in_hse06_ev": 1.03, "unpaired_electrons": 0, "carriers": "on or beside the defect"}, {"uncorrected_energy_over_this_in_hse06_ev": 1.1, "unpaired_electrons": 0, "carriers": "on or beside the defect"}], "unpaired_electrons_tried_in_either_method": [0, 2], "starts": {"HSE06": 4, "r²SCAN": 19}, "largest_force_ev_per_angstrom": 0.029, "relaxed_positions_of_atoms_that_moved_over_0.15_angstrom": {"Nb1": [0.92, 1.94, 9.43], "Nb4": [4.38, 5.72, 1.17], "Nb5": [10.29, -0.21, 7.37], "Nb7": [7.14, 11.73, 5.71], "Nb8": [3.79, 3.2, 11.53], "Nb11": [7.55, 11.9, 2.19], "Nb13": [3.8, 12.44, 6.87], "Nb15": [1.91, 10.34, 8.2], "Nb18": [7.67, 9.68, 8.11], "Nb20": [3.98, 11.67, 0.99], "Nb21": [2.76, 10.79, 4.39], "Nb24": [10.26, 8.43, 10.32], "Nb26": [10.95, 11.5, 3.67], "Nb28": [8.89, 3.25, 1.8], "O34": [4.55, 5.7, 3.04], "O35": [7.8, 4.13, 0.63], "O38": [3.42, 2.07, 7.02], "O39": [3.52, 10.85, 2.71], "O40": [8.58, 8.22, 11.15], "O42": [9.14, 11.45, 3.36], "O43": [3.97, 8.61, 9.86], "O44": [11.74, 10.74, 7.96], "O45": [5.18, 2.93, 10.17], "O48": [10.83, 1.48, 3.56], "O49": [10.51, -0.03, 5.46], "O51": [8.96, 3.32, 3.9], "O58": [7.78, 1.72, 2.15], "O61": [0.92, 3.1, 7.92], "O63": [1.48, 0.5, 8.59], "O64": [2.3, 5.75, 8.07], "O66": [11.45, 5.43, 7.75], "O67": [4.14, 9.47, 5.6], "O68": [10.82, 2.77, 9.53], "O69": [6.92, 9.78, 6.13], "O70": [6.62, 11.68, 4.01], "O71": [2.19, 11.24, 6.47], "O76": [10.8, 6.91, 0.08], "O78": [3.71, 11.07, 8.42], "O79": [8.0, 2.49, 10.28], "O80": [10.93, 9.93, 11.03], "O81": [10.1, 4.8, 2.16], "O83": [2.92, 4.42, 0.97], "O84": [3.69, 1.57, 1.04], "O88": [5.78, 12.3, 6.8], "O97": [11.64, 12.83, 10.97], "O98": [1.92, 8.92, 4.19], "O99": [11.37, 11.35, 1.87], "O100": [4.39, 5.84, 10.44], "O101": [2.26, 2.77, 10.47], "O102": [6.91, 5.16, 9.42], "O105": [10.55, 1.76, 7.0], "Ni106": [2.7, 3.81, 7.52]}}], "notes_on_the_results": {"warnings": ["A later check found that this learned potential's quench tends to leave Nb₂O₅ too open. We haven't tested how that affects the defects."]}}